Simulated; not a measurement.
{"formula": "Y2MgCo2", "space_group": "Cmmm", "property": "plasma frequency and Fermi velocity", "method": {"name": "r²SCAN", "program": "The DFT code and BoltzTraP2 26.3.1", "known_error": "In our tests on 28 metals, its plasma frequencies missed the measured ones by 13% in the median and were mostly too high, most of all in the magnets Fe and FeSn, at 1.7 and 2.6 times the measured."}, "notes": ["BoltzTraP2 interpolated the bands from 1134 irreducible k-points. The sums over the Fermi surface are at 300 K, without spin–orbit coupling. The plasma frequency is Drude's, unscreened. All electrons are taken to have one mean free path λ, which isn't calculated. Correlations that make electrons heavier are left out.", "These are the figures of the magnetic order that is given, and can change much with that order.", "The remaining notes are on the crystal's structure and ground state.", "r²SCAN puts the magnetic metals Cr, Fe and Co too low in energy beside many of their compounds, so one that has been made can seem unstable, most of all where that element is among its competing phases.", "r²SCAN can give a metal moments that are too large, or that the real one lacks, and can choose the wrong order."], "structure": {"cell": {"a": 3.845, "b": 14.273, "c": 3.96}, "sites": [["Y", "4i", 0, 0.1408, 0], ["Mg", "2c", 0.5, 0, 0.5], ["Co", "4j", 0, 0.2889, 0.5]], "relaxed_in": "r²SCAN", "starting_structure": "a guess, made by putting other elements into another crystal's structure, and relaxing or resizing it with learned potentials"}, "values": {"plasma_frequency_eV": 2.66, "rms_fermi_velocity_1e5_m_per_s": 2.95, "resistivity_times_mean_free_path_1e-16_ohm_m2": 22.6, "lowest_plasma_frequency_eV": 2.58, "highest_plasma_frequency_eV": 2.79, "resistivity_times_mean_free_path_along_best_axis_1e-16_ohm_m2": 19.5, "resistivity_times_mean_free_path_along_worst_axis_1e-16_ohm_m2": 26.5}, "ground_state": {"method": "r²SCAN", "program": "dft", "energy_above_hull_meV_per_atom": 4, "magnetic_order": "antiferromagnetic"}, "notes_on_the_results": {"notes": ["The plasma frequency is 2.79 eV along b, 2.60 along c and 2.58 along a, with a root mean square of 2.66. On their own k-mesh, these sums have 0.68 states per eV and atom at the Fermi level.", "The resistivity times λ is 19.5 × 10⁻¹⁶ Ω m² along b, 22.9 along a and 26.5 along c, with a harmonic mean of 22.6."]}, "run_times": {"this_property": ["r²SCAN single point with band energies, 8 runs (10 atoms, 540 k-points, spin-polarised): from 32 s (bands at 81 k-points) to 56 s (bands at 567 k-points) on 16 vCPUs (AMD EPYC), summing to 5.7 min.", "BoltzTraP2, band interpolation and Boltzmann transport, 4 runs (10 atoms, 16 bands): from 5 s (192 irreducible k-points) to 13 s (1,134 irreducible k-points) on 4 vCPUs (AMD EPYC), summing to 30 s.", "Together these used 93 vCPU-minutes."]}}